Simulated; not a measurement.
{"formula": "ScPd2Zn3", "space_group": "P6/mmm", "property": "surface energy and work function", "of": {"face": "(1 1 -2 0)", "termination": "half a plane of Zn, with ScPd2Zn at 1.27 Å beneath it as cut"}, "method": {"name": "r²SCAN on a slab", "program": "dft"}, "notes": ["The cut leaves half of one plane on each side, and a face that ends in a whole plane can have very different values.", "The slab is bare and stoichiometric. A learned potential (PET-OMat) chose its cut and starting positions, from which r²SCAN relaxed it."], "caution": "Some of these results are doubtful; see the notes after them.", "values": {"surface_energy_J_per_m2": null, "work_function_eV": null}, "structure": {"cell": {"a": 5.071, "c": 4.31}, "sites": [["Sc", "1a", 0, 0, 0], ["Pd", "2c", "1/3", "2/3", 0], ["Zn", "3g", 0.5, 0, 0.5]], "relaxed_in": "r²SCAN", "starting_structure": "a calculated one from the Alexandria database", "slab": {"atoms": 60, "thickness_A": 12.7, "surface_cell": {"a": 8.62, "b": 8.78, "gamma": 90.0}}}, "ground_state": {"method": "r²SCAN", "program": "dft", "energy_above_hull_meV_per_atom": 5, "magnetic_order": "none"}, "notes_on_the_results": {"notes": ["More than 3.5 Å below the face, neighbouring atoms move 0.7 Å against each other as the slab relaxes, so it may no longer be a piece of this crystal. So its figures are unreliable, and none is given as a value.", "The cut breaks 21.1 Sc–Zn (3.33 Å), 10.6 Pd–Zn (2.61 Å), 10.6 Sc–Pd (2.93 Å), 10.6 Zn–Zn (2.54 Å) and 5.3 Pd–Pd (2.93 Å) bonds per nm², for the two new faces together."], "on_the_method": {"known_error": "None applies, since it gives no value."}}, "run_times": {"this_property": ["The learned potential PET-OMat, first guess at the structure, which DFT may not use (6 atoms): 13 s on 4 vCPUs (AMD EPYC).", "The learned potential PET-OMat, screening and relaxations of candidate slabs, 3 runs (at most 112 atoms): from 37 s (1 face) to 5.4 min (12 faces) on 16 vCPUs, summing to 6.6 min.", "r²SCAN relaxation in a fixed cell, 5 runs (cell with vacuum): from 21 s (24 atoms, 64 k-points, 5 steps) to 2.6 min (60 atoms, 25 k-points, 8 steps) on 16 vCPUs, summing to 6.4 min.", "r²SCAN single point, 7 runs: from 23 s (24 atoms, 121 k-points, cell with vacuum) to 1.7 min (48 atoms, 81 k-points, cell with vacuum) on 16 vCPUs, summing to 5.6 min.", "r²SCAN single point, 3 runs (6 atoms): from 13 s (1,936 k-points) to 38 s (2,366 k-points) on 4 vCPUs (AMD EPYC), summing to 86 s.", "Together these used 5.1 vCPU-hours.", "These runs were for 5 cuts of its faces together."]}}